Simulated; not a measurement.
{"formula": "RbPuH2Br8", "space_group": "P-1", "property": "band gap", "method": {"name": "HSE06, without phonons or spin–orbit coupling", "program": "dft", "known_error": "We have no test on such magnets, and in our tests on four magnetic dioxides of actinides HSE06 missed the measured gap by 0.3 eV on average."}, "notes": ["Whether the gap is direct is judged in the zone of the magnetic cell, which is twice as large as the crystal's primitive cell and folds its bands.", "Spin–orbit coupling, which is left out, splits a partly filled f shell, and may change this gap markedly.", "The remaining notes are on the crystal's structure and ground state.", "A partly filled 5f shell has several states in r²SCAN, and a calculation can end in one that is up to 0.1 eV per atom above the lowest, with another gap and another ranking of the magnetic orders.", "r²SCAN puts the filled 5f levels of plutonium too high and the empty ones too low, so the real gap may be much wider than r²SCAN's, as it was by 1.5 to 2 eV in our tests of three dioxides.", "r²SCAN+rVV10 can choose the wrong magnetic order, or give one to a crystal that really has none."], "caution": "The crystal's structure or ground state is in some doubt; see the notes after the results.", "values": {"band_gap_eV": 1.46, "gap_type": "indirect", "least_direct_gap_eV": 1.55, "band_gap_with_spin_orbit_eV": null}, "structure": {"cell": {"a": 6.643, "b": 8.14, "c": 6.852, "alpha": 85.95, "beta": 98.77, "gamma": 101.56}, "sites": [["Rb", "1a", 0, 0, 0], ["Pu", "1e", 0.5, 0.5, 0], ["H", "2i", 0.3768, 0.8124, 0.6033], ["Br", "2i", 0.2, 0.8956, 0.5572], ["Br", "2i", 0.1275, 0.4331, 0.7857], ["Br", "2i", 0.4245, 0.7854, 0.1184], ["Br", "2i", 0.3453, 0.324, 0.3114]], "relaxed_in": "r²SCAN+rVV10", "starting_structure": "a calculated one from the Alexandria database"}, "ground_state": {"method": "r²SCAN+rVV10", "program": "dft", "energy_above_hull_meV_per_atom": 44, "band_gap_eV": 0.85, "band_gap_with_spin_orbit_eV": 0.91, "magnetic_order": "antiferromagnetic"}, "notes_on_the_results": {"notes": ["HSE06 with spin–orbit coupling isn't set up here for magnets. The change that the coupling makes in r²SCAN+rVV10 would leave a gap of 1.52 eV, but what it does to this partly filled shell there needn't hold in HSE06.", "The remaining notes are on the crystal's structure and ground state.", "The crystal's relaxation moved far from the starting structure.", "The crystal's strongest bonds, judged by their lengths, formed layers before its relaxation, and now form a three-dimensional network.", "The ground state's moments on plutonium are the spins alone, without the orbital moments that spin–orbit coupling brings. The real moments on plutonium, and their order, may be quite different, or they may vanish."]}, "run_times": {"this_property": ["HSE06 single point with band energies (24 atoms, 12 k-points, bands at 6 k-points, spin-polarised): 24 min on 32 vCPUs (Intel Xeon).", "PBEsol+U single point, 6 runs (24 atoms, 4 k-points, spin-polarised): 28 s to 5.4 min each on 4 vCPUs, summing to 14 min.", "PBEsol+U search for the lowest filling of the orbitals (24 atoms, 4 k-points, spin-polarised, light settings): 3.0 min on 4 vCPUs (Intel Xeon).", "HSE06 single point, with its SCF unconverged, 2 runs (24 atoms, 12 k-points, spin-polarised): 86 to 87 s each on 32 vCPUs (Intel Xeon).", "Together these used 15 vCPU-hours."]}}